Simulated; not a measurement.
{"formula": "Co2N", "space_group": "Pnnm", "property": "phonon-limited electrical resistivity", "method": {"name": "An attempt at harmonic phonons and their coupling to each spin's electrons by linear response in PBEsol, without spin–orbit coupling", "program": "dft", "known_error": "It leaves out magnons and disorder of the spins, and in our tests it gave 0.24 to 0.79 times the measured resistivities of seven magnets that are ordered at 300 K, and Fe's current a polarisation of 21%, against 77% measured in a film (arXiv:2412.20531)."}, "notes": ["It's in PBEsol since the DFT code's linear response in r²SCAN doesn't take magnets.", "The remaining notes are on the crystal's structure and ground state.", "r²SCAN can give a metal moments that are too large, or that the real one lacks, and can choose the wrong order.", "r²SCAN puts the magnetic metals Cr, Fe and Co too low in energy beside many of their compounds, so this crystal's energy above the hull may be too high."], "caution": "The crystal's structure or ground state is in some doubt; see the notes after the results.", "values": {"resistivity_300K_microohm_cm": null}, "structure": {"cell": {"a": 4.297, "b": 4.575, "c": 2.796}, "sites": [["Co", "4g", 0.2603, 0.3274, 0], ["N", "2a", 0, 0, 0]], "relaxed_in": "r²SCAN", "starting_structure": "a measured one from the Crystallography Open Database"}, "ground_state": {"method": "r²SCAN", "program": "dft", "energy_above_hull_meV_per_atom": 197, "magnetic_order": "antiferromagnetic"}, "notes_on_the_results": {"notes": ["No value is given. PBEsol loses its moments, so the response would be of another state than the ground state's. Either state may be the real one.", "The remaining notes are on the crystal's structure and ground state.", "In its magnetic order, a distortion shifts atoms by up to 0.01 Å, which is averaged out in the structure that is given."]}, "run_times": {"this_property": ["PBEsol single point, 2 runs (12 atoms): 11 s (105 k-points, spin-polarised) and 19 s (864 k-points) on 4 vCPUs (AMD EPYC).", "PBEsol single point (12 atoms, 864 k-points, spin-polarised): 11 s on 16 vCPUs (AMD EPYC).", "PBEsol relaxation (12 atoms, 360 k-points, 8 steps): 20 s on 16 vCPUs (AMD EPYC).", "Together these used 10 vCPU-minutes."]}}